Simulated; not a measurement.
{"formula": "CaCuGe", "space_group": "Pnma", "property": "Bader charges", "method": {"name": "r²SCAN, with Bader's analysis of the density", "program": "our DFT code", "known_error": "In our tests on over 100 crystals, our DFT code's and VASP's mean charges of an element differed by 0.01 e in the median, and by about 0.3 e at most, in perchlorates, where our DFT code's match a calculation with all the electrons."}, "notes": ["Sites are numbered by element in the order of the structure's list, and are given only where an element's atoms differ by 0.05 e or more.", "A Bader charge is not an oxidation state: in a salt it's usually smaller, and in an alloy it also counts how the atoms share the space.", "Our own script averages the atoms' charges, and gives any maximum of the density on a bond between two like atoms of a non-metal or metalloid to those atoms.", "Electrons between the atoms, as in an electride, count as an atom's unless the density has a maximum there."], "structure": {"cell": {"a": 21.262, "b": 4.333, "c": 7.425}, "sites": [["Ca", "4c", 0.0017, 0.25, 0.2146], ["Ca", "4c", 0.1662, 0.25, 0.2933], ["Ca", "4c", 0.3331, 0.25, 0.2066], ["Cu", "4c", 0.0973, 0.25, 0.9154], ["Cu", "4c", 0.2354, 0.25, 0.9135], ["Cu", "4c", 0.4368, 0.25, 0.9199], ["Ge", "4c", 0.0689, 0.25, 0.5919], ["Ge", "4c", 0.2698, 0.25, 0.5826], ["Ge", "4c", 0.3981, 0.25, 0.5852]], "relaxed_in": "r²SCAN", "starting_structure": "a measured one from the Crystallography Open Database"}, "values": {"mean_charges_e": {"Ca": 1.36, "Cu": -0.42, "Ge": -0.94}, "charges_of_unlike_sites_e": {"Ge1": -1.05, "Ge2": -0.88, "Ge3": -0.88}, "mean_basin_volumes_Å3": {"Ca": 13.4, "Cu": 18.6, "Ge": 25.0}}, "ground_state": {"method": "r²SCAN", "program": "our DFT code", "energy_above_hull_meV_per_atom": 0, "magnetic_order": "none"}, "notes_on_the_results": {"notes": ["The remaining notes are on the crystal's structure and ground state.", "The crystal's relaxation began in space group Pna2_1 with 36 atoms in the primitive cell, and ended within 0.03 Å of the higher symmetry of space group Pnma."]}, "run_times": {"this_property": ["Our DFT code, r²SCAN single point with Bader charges (36 atoms, 144 k-points): 96 s on 16 vCPUs (AMD EPYC)."]}}